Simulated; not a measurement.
{"formula": "FrNaFe2Cl8", "space_group": "C2/m", "property": "magnetic ordering temperature, exchange couplings and magnons", "method": {"name": "r²SCAN+U+rVV10 (U = 2.5 eV on Fe) fit to collinear orders' energies, with a classical Monte Carlo", "program": "The DFT code and UppASD 6.0.2", "known_error": "On oxides and fluorides with a U it was mostly too low, and came within a quarter of the measured ordering temperature for 7 of 9 in our first test but only 1 of 11 in a second, where it gave 0.1 to 2 times the measured one, and it was far too high for a ferromagnetic iodide."}, "notes": ["These values belong to the calculated collinear order, which may well not be the real one, and another order would have others.", "The couplings are from the energies of collinear orders, with the relaxed crystal held. 19 runs were made, in cells of up to 24 atoms. The k-meshes have 15 to 30 points.", "The model leaves out anisotropy, which can hold a collinear order against a small gain.", "The Curie–Weiss temperature is much rougher than an ordering temperature, and can have the wrong sign where couplings compete.", "A coupling's neighbours are the number of such pairs that an atom of its first site has, on average.", "With the same couplings, quantum spins S would have mean-field and Curie–Weiss temperatures (S + 1)/S times as large as these classical ones.", "With a U the couplings and magnons may still be too strong. Classical spins order too low, which can hide that in the temperature.", "The values leave out spin–orbit coupling.", "The remaining notes are on the crystal's structure and ground state.", "Nearly all the compounds of Fr from which the hull is built are copies of like elements' compounds, so a missing competing phase is likelier than usual.", "In our tests on five chlorides and bromides, the gap in r²SCAN with a U was up to 1.5 eV too narrow.", "r²SCAN+U+rVV10 can choose the wrong magnetic order, or give one to a crystal that really has none."], "caution": "Some of these results are doubtful; see the notes after them.", "values": {"neel_temperature_K": null, "mean_field_temperature_K": null, "curie_weiss_temperature_K": -6.5, "model_keeps_the_order": false, "magnon_bandwidth_meV": null, "mean_spins_with_what_they_induce_μB": {"Fe": 5.0}, "chief_couplings": [{"pair": "Fe–Fe", "distance_Å": 4.8, "neighbours": 1, "spins": "opposed", "J_meV": -0.72}, {"pair": "Fe–Fe", "distance_Å": 5.63, "neighbours": 1, "spins": "parallel", "J_meV": 0.38}, {"pair": "Fe–Fe", "distance_Å": 5.9, "neighbours": 2, "spins": "half opposed", "J_meV": 0.1}, {"pair": "Fe–Fe", "distance_Å": 6.35, "neighbours": 4, "spins": "half opposed", "J_meV": -0.04}, {"pair": "Fe–Fe", "distance_Å": 7.36, "neighbours": 2, "spins": "opposed", "J_meV": -0.58}, {"pair": "Fe–Fe", "distance_Å": 8.26, "neighbours": 2, "spins": "half opposed", "J_meV": -0.06}, {"pair": "Fe–Fe", "distance_Å": 8.55, "neighbours": 1, "spins": "parallel", "J_meV": -0.02}, {"pair": "Fe–Fe", "distance_Å": 9.26, "neighbours": 2, "spins": "opposed", "J_meV": -0.05}]}, "structure": {"cell": {"a": 10.355, "b": 7.359, "c": 9.832, "beta": 104.1}, "sites": [["Fr", "2a", 0, 0, 0], ["Na", "2c", 0, 0, 0.5], ["Fe", "4i", 0.4143, 0, 0.7056], ["Cl", "4i", 0.2638, 0, 0.5052], ["Cl", "4i", 0.3322, 0, 0.8928], ["Cl", "8j", 0.045, 0.2587, 0.7142]], "relaxed_in": "r²SCAN+U+rVV10 (U = 2.5 eV on Fe)", "starting_structure": "a guess, made by putting other elements into another crystal's structure, with its cell estimated from like compounds, by learned potentials and a fit to DFT's volumes"}, "ground_state": {"method": "r²SCAN+U+rVV10", "program": "dft", "energy_above_hull_meV_per_atom": 27, "magnetic_order": "antiferromagnetic"}, "notes_on_the_results": {"notes": ["They are fitted to E = −Σ J e·e over pairs of unit vectors, so a positive J favours parallel spins. There are 8 couplings, out to 9.3 Å, which take in those of longer bonds. The fit has no separate term for 2 bonds within that reach, the shortest at 8.71 Å, so their couplings are either missing or taken in by others. The fit misses the energies by 0.01 meV per spin, where those energies span 2.3 meV per spin.", "All of one atom's couplings add up to: Fe +2.32 meV. In such a sum each counts as positive where it favours this order. In the model, parallel spins lie 2.0 meV per spin above this order, with the structure held.", "Cooled in UppASD, the model ends in a spiral or canted state, 0.03 meV per spin below this order. That gain is 2.4% of the cooled state's energy. In that state the Fe–Fe pairs at 5.90 Å that are opposed in this order have a mean cosine of +0.06, and the Fe–Fe pairs at 5.90 Å that are parallel in this order have a mean cosine of +0.09.", "In a classical Monte Carlo (UppASD) the cooled state orders at 4.8 K, against 9.2 K in mean field. Since that state isn't the collinear order that was calculated, neither of its temperatures is given as a value."]}, "run_times": {"this_property": ["r²SCAN+U+rVV10 single point, 17 runs (24 atoms, spin-polarised): from 33 s (18 k-points) to 1.8 min (15 k-points) on 16 vCPUs, summing to 15 min.", "r²SCAN+U+rVV10 single point, 2 runs (12 atoms, 30 k-points, spin-polarised): 1.7 to 2.4 min each on 4 vCPUs (Intel Xeon).", "UppASD, classical Heisenberg Monte Carlo temperature scan with the model's ground state (4 spins and 30 couplings per cell, supercells of some thousands of spins): 85 s on 16 vCPUs (Intel Xeon).", "Together these used 4.6 vCPU-hours."]}}